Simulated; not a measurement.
{"formula": "RbOsO4", "space_group": "I4_1/a", "property": "Mössbauer parameters", "of": {"nucleus": "189Os"}, "method": {"name": "r²SCAN", "program": "dft", "known_error": "These runs use the DFT code's usual PAW data, as the ground state did."}, "notes": ["The parameters are for atoms at rest. Velocities are for the γ ray of 36.2 keV. The coupling is eQVzz, for the ground level's tabulated quadrupole moment Q of +860 mb (Stone, IAEA, INDC(NDS)-0833, 2021).", "The hyperfine field rests on the calculated magnetic order, leaves out its orbital and dipolar parts, which can be as large, and isn't given as a value. It has hardly been tested at this nucleus, and may be several times off.", "The isomer shift is against a source of ¹⁸⁹Ir, from the density at the nucleus by a straight line that is fitted to the measured shifts of 5 sites. So few sites, none of them in an alloy, make the known error itself unsure, and three of them are complex ions, which we calculated in salts of our own choice. We haven't compared this nucleus's calculated couplings with measured ones.", "Spin–orbit coupling is left out, which can move the gradients at and beside Os. In our tests it moved some heavy elements' by next to nothing, and Bi's in Bi₂Se₃ by over half.", "The gradients are those of the magnetic state, whose order, uneven filling of the orbitals or slight distortion can give a site a gradient or an asymmetry that the structure's symmetry forbids.", "The gradient at Os depends on how its open d shell is filled, which spin–orbit coupling, left out here, can change. In our tests on four salts of Fe with nearly degenerate d orbitals, the splittings were mostly 1.6 to 3 times too large.", "The remaining notes are on the crystal's structure and ground state.", "r²SCAN can choose the wrong magnetic order, or give one to a crystal that really has none."], "caution": "The crystal's structure or ground state is in some doubt; see the notes after the results.", "values": {"sites": {"Os": {"isomer_shift_mm_per_s": -2.71, "quadrupole_coupling_mm_per_s": -9.96, "Vzz_1e21_V_per_m2": -14.0, "asymmetry": 0, "Vzz_axis": "along c", "contact_hyperfine_field_T": null}}}, "structure": {"origin_choice": 2, "cell": {"a": 5.934, "c": 12.884}, "sites": [["Rb", "4a", 0, 0.25, 0.125], ["Os", "4b", 0, 0.25, 0.625], ["O", "16f", 0.1226, 0.0303, 0.6946]], "relaxed_in": "r²SCAN", "starting_structure": "a calculated one, made by putting other elements into a structure from the Materials Project or the Crystallography Open Database and relaxing it with the learned potential PET-OMat"}, "ground_state": {"method": "r²SCAN", "program": "dft", "energy_above_hull_meV_per_atom": 0, "magnetic_order": "antiferromagnetic"}, "notes_on_the_results": {"notes": ["At Os the calculation gives a contact hyperfine field of size 0.6 T.", "By Löwdin's projections in the DFT code, Os's d orbitals hold 5.53 electrons, and dxy + dx²−y² − (dxz + dyz)/2 − dz² is −0.36, with z along the axis of Vzz. These counts move charge from anions to cations, so they compare only between sites with like neighbours, and to about 0.03 electron. A positive imbalance makes Vzz more positive, but uneven p orbitals, which aren't counted, often outweigh it.", "The remaining notes are on the crystal's structure and ground state.", "Where a spin is spread over several atoms, as here, the gap in r²SCAN was typically about half of HSE06's in our tests."]}, "run_times": {"this_property": ["r²SCAN single point with electric field gradients (12 atoms, 200 k-points, spin-polarised): 1.9 min on 4 vCPUs (Intel Xeon).", "r²SCAN single point (12 atoms, 200 k-points, spin-polarised): 11 s on 16 vCPUs (AMD EPYC).", "Together these used 11 vCPU-minutes."]}}